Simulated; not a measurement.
{"material": "amorphous La₀.₇Si₀.₃O₁.₆₅ on GaN", "family": "amorphous insulators on GaN and silicon carbide", "design": {"channel": "GaN", "host": "La", "guest": "Si", "share": 0.3, "nitrogen": 0}, "what": "one periodic stack of amorphous La₀.₇Si₀.₃O₁.₆₅ and GaN(0001), with two interfaces", "formula": "Ga120La28H18N120O75Si12", "method": "Quenched from the melt with the learned potential PET-MAD, and partly relaxed in r²SCAN with the channel's inner planes held. The barriers use this stack's line-up, HSE06 edges for the channel, and dielectric-dependent PBE0 edges for the vibrating glass. The channel is two mirrored halves, whose backs are capped with hydrogen and face each other across a gap.", "check_against_measurements": {"summary": "Barriers for holes were compared with 18 photoemission values from three groups, mostly of simple oxides on GaN. A change of insulator within one group's values was 0.63 eV off, against 1.03 eV for predicting no change, but among the metal oxides alone it was hardly better than predicting no change. Barriers for electrons failed the same check (1.6 eV off, no better than no change), and oxynitrides, the interface's own dipole and the other properties are unchecked.", "properties": {"barrier for holes": {"bar": "missed, with an error in a change of 0.63 eV, where 0.5 was allowed and predicting no change gives 1.03", "least_change_taken_as_resolved": "0.65 eV"}}, "failed": {"barrier for electrons": "an error in a change of 1.63 eV, against a bar of 0.50 and 1.60 for predicting no change"}}, "known_limit": "Against 12 measured cases on GaN and SiC, ten of this method's conduction edges were within about 0.8 eV, as often high as low. MgO's was about 3 eV too low, and that of an oxide of Al and Ti 1.5 eV too high. So a change in the barrier for electrons between insulators was no better than predicting none.", "caveats": ["By our own rule, a cell is partly crystallised if its cations' strongest Bragg peak is over half a perfect crystal's. Glassy ones have 0.15 to 0.4 of it, and some lie between.", "The hybrid's gaps of these glasses can miss those of real films by about 2 eV either way. Silica's is 9.9 eV against a measured 8.9 (Afanas'ev and Stesmans, 2000), and MgO's barriers on GaN are 2.3 eV for holes and 0.1 for electrons, against a measured 1.2 and 2.8 (Supardan and colleagues, 2019)."], "against_photoemission": "This very pair wasn't compared. In the check's La₂O₃ on GaN, the barrier for holes is 0.97 eV below one group's measured value. This design may miss by another amount.", "quench_ps": 13.8, "partly_crystallised": false, "strongest_bragg_peak_of_the_cations": 0.229, "barriers_ev": {"electrons": 2.409, "holes": 0.468}, "r2scan_gap_at_one_k_point_ev": 2.037, "largest_force_left_ev_angstrom": 0.139, "structure_from_learned_potential": {"lattice_angstrom": [[9.567, 5.524, 0.0], [-9.567, 5.524, 0.0], [0.0, 0.0, 47.423]], "sites_fractional": [["Ga", 0.9981, 0.4998, 0.5911], ["Ga", 0.1637, 0.8355, 0.5905], ["Ga", 0.9981, 0.9997, 0.589], ["Ga", 0.1657, 0.3286, 0.5966], ["Ga", 0.337, 0.666, 0.5928], ["Ga", 0.3292, 0.1629, 0.5909], ["Ga", 0.5, 0.4983, 0.584], ["Ga", 0.6649, 0.8333, 0.5908], ["Ga", 0.5009, 0.9992, 0.5888], ["Ga", 0.6728, 0.3333, 0.5915], ["Ga", 0.8319, 0.6626, 0.5913], ["Ga", 0.8338, 0.1652, 0.5896], ["N", 0.1685, 0.668, 0.5795], ["N", 0.3334, 0.9991, 0.5774], ["N", 0.1673, 0.1691, 0.5776], ["N", 0.3305, 0.4953, 0.5789], ["N", 0.4976, 0.8302, 0.577], ["N", 0.5011, 0.3301, 0.5793], ["N", 0.6664, 0.6671, 0.5779], ["N", 0.8317, 0.997, 0.5766], ["N", 0.668, 0.1679, 0.5768], ["N", 0.8331, 0.4984, 0.5765], ["N", 0.9953, 0.8296, 0.5773], ["N", 0.0036, 0.3342, 0.5796], ["Ga", 0.167, 0.667, 0.5374], ["Ga", 0.3332, 0.9995, 0.5363], ["Ga", 0.1669, 0.1682, 0.5369], ["Ga", 0.3301, 0.4989, 0.5367], ["Ga", 0.4994, 0.8324, 0.5364], ["Ga", 0.5003, 0.3309, 0.5362], ["Ga", 0.6688, 0.6689, 0.5359], ["Ga", 0.8332, 0.9997, 0.536], ["Ga", 0.6673, 0.1672, 0.5361], ["Ga", 0.8336, 0.4997, 0.5362], ["Ga", 0.9995, 0.8327, 0.5363], ["Ga", 0.0013, 0.3337, 0.5376], ["N", 0.0, 0.5, 0.5234], ["N", 0.1667, 0.8333, 0.5234], ["N", 0.0, 0.0, 0.5234], ["N", 0.1667, 0.3333, 0.5234], ["N", 0.3333, 0.6667, 0.5234], ["N", 0.3333, 0.1667, 0.5234], ["N", 0.5, 0.5, 0.5234], ["N", 0.6667, 0.8333, 0.5234], ["N", 0.5, 0.0, 0.5234], ["N", 0.6667, 0.3333, 0.5234], ["N", 0.8333, 0.6667, 0.5234], ["N", 0.8333, 0.1667, 0.5234], ["Ga", 0.0, 0.5, 0.4821], ["Ga", 0.1667, 0.8333, 0.4821], ["Ga", 0.0, 0.0, 0.4821], ["Ga", 0.1667, 0.3333, 0.4821], ["Ga", 0.3333, 0.6667, 0.4821], ["Ga", 0.3333, 0.1667, 0.4821], ["Ga", 0.5, 0.5, 0.4821], ["Ga", 0.6667, 0.8333, 0.4821], ["Ga", 0.5, 0.0, 0.4821], ["Ga", 0.6667, 0.3333, 0.4821], ["Ga", 0.8333, 0.6667, 0.4821], ["Ga", 0.8333, 0.1667, 0.4821], ["N", 0.1667, 0.6667, 0.4686], ["N", 0.3333, 1.0, 0.4686], ["N", 0.1667, 0.1667, 0.4686], ["N", 0.3333, 0.5, 0.4686], ["N", 0.5, 0.8333, 0.4686], ["N", 0.5, 0.3333, 0.4686], ["N", 0.6667, 0.6667, 0.4686], ["N", 0.8333, 1.0, 0.4686], ["N", 0.6667, 0.1667, 0.4686], ["N", 0.8333, 0.5, 0.4686], ["N", 0.0, 0.8333, 0.4686], ["N", 1.0, 0.3333, 0.4686], ["Ga", 0.1667, 0.6667, 0.4273], ["Ga", 0.3333, 1.0, 0.4273], ["Ga", 0.1667, 0.1667, 0.4273], ["Ga", 0.3333, 0.5, 0.4273], ["Ga", 0.5, 0.8333, 0.4273], ["Ga", 0.5, 0.3333, 0.4273], ["Ga", 0.6667, 0.6667, 0.4273], ["Ga", 0.8333, 1.0, 0.4273], ["Ga", 0.6667, 0.1667, 0.4273], ["Ga", 0.8333, 0.5, 0.4273], ["Ga", 0.0, 0.8333, 0.4273], ["Ga", 1.0, 0.3333, 0.4273], ["N", 0.0, 0.5, 0.4138], ["N", 0.1667, 0.8333, 0.4138], ["N", 0.0, 0.0, 0.4138], ["N", 0.1667, 0.3333, 0.4138], ["N", 0.3333, 0.6667, 0.4138], ["N", 0.3333, 0.1667, 0.4138], ["N", 0.5, 0.5, 0.4138], ["N", 0.6667, 0.8333, 0.4138], ["N", 0.5, 0.0, 0.4138], ["N", 0.6667, 0.3333, 0.4138], ["N", 0.8333, 0.6667, 0.4138], ["N", 0.8333, 0.1667, 0.4138], ["Ga", 0.0, 0.5, 0.3726], ["Ga", 0.1667, 0.8333, 0.3726], ["Ga", 0.0, 0.0, 0.3726], ["Ga", 0.1667, 0.3333, 0.3726], ["Ga", 0.3333, 0.6667, 0.3726], ["Ga", 0.3333, 0.1667, 0.3726], ["Ga", 0.5, 0.5, 0.3726], ["Ga", 0.6667, 0.8333, 0.3726], ["Ga", 0.5, 0.0, 0.3726], ["Ga", 0.6667, 0.3333, 0.3726], ["Ga", 0.8333, 0.6667, 0.3726], ["Ga", 0.8333, 0.1667, 0.3726], ["N", 0.1667, 0.6667, 0.3591], ["N", 0.3333, 1.0, 0.3591], ["N", 0.1667, 0.1667, 0.3591], ["N", 0.3333, 0.5, 0.3591], ["N", 0.5, 0.8333, 0.3591], ["N", 0.5, 0.3333, 0.3591], ["N", 0.6667, 0.6667, 0.3591], ["N", 0.8333, 1.0, 0.3591], ["N", 0.6667, 0.1667, 0.3591], ["N", 0.8333, 0.5, 0.3591], ["N", 0.0, 0.8333, 0.3591], ["N", 1.0, 0.3333, 0.3591], ["H", 0.3333, 1.0, 0.3376], ["H", 0.1667, 0.1667, 0.3376], ["H", 0.3333, 0.5, 0.3376], ["H", 0.5, 0.8333, 0.3376], ["H", 0.6667, 0.6667, 0.3376], ["H", 0.6667, 0.1667, 0.3376], ["H", 0.8333, 0.5, 0.3376], ["H", 0.0, 0.8333, 0.3376], ["H", 1.0, 0.3333, 0.3376], ["Ga", 0.0001, 0.4997, 0.0025], ["Ga", 0.1685, 0.8337, 0.001], ["Ga", 0.0019, 0.9991, 0.0035], ["Ga", 0.1655, 0.3338, 0.9994], ["Ga", 0.3346, 0.6656, 0.0025], ["Ga", 0.3291, 0.1637, 0.9994], ["Ga", 0.4946, 0.4971, 0.0008], ["Ga", 0.6665, 0.8299, 0.0011], ["Ga", 0.4983, 0.9979, 0.9969], ["Ga", 0.6664, 0.3326, 0.9984], ["Ga", 0.839, 0.6692, 0.9986], ["Ga", 0.8313, 0.1615, 0.0035], ["N", 0.1675, 0.667, 0.0148], ["N", 0.3346, 0.9992, 0.0129], ["N", 0.1667, 0.1684, 0.014], ["N", 0.3304, 0.4983, 0.0145], ["N", 0.5017, 0.8345, 0.0129], ["N", 0.4987, 0.3303, 0.0126], ["N", 0.6682, 0.6638, 0.0128], ["N", 0.8322, 0.9951, 0.0155], ["N", 0.6636, 0.165, 0.0125], ["N", 0.8316, 0.4991, 0.0129], ["N", 0.0022, 0.8319, 0.0139], ["N", 0.9979, 0.3315, 0.0139], ["Ga", 0.167, 0.6671, 0.0556], ["Ga", 0.3341, 0.0002, 0.0544], ["Ga", 0.1676, 0.1678, 0.0551], ["Ga", 0.3329, 0.4994, 0.0553], ["Ga", 0.5007, 0.8346, 0.0547], ["Ga", 0.5, 0.3326, 0.0543], ["Ga", 0.6672, 0.6662, 0.0545], ["Ga", 0.833, 0.999, 0.056], ["Ga", 0.6651, 0.1665, 0.0544], ["Ga", 0.8323, 0.4997, 0.0546], ["Ga", 0.0001, 0.8323, 0.0552], ["Ga", 0.0006, 0.3333, 0.0552], ["N", 0.0, 0.5, 0.0683], ["N", 0.1667, 0.8333, 0.0683], ["N", 0.0, 0.0, 0.0683], ["N", 0.1667, 0.3333, 0.0683], ["N", 0.3333, 0.6667, 0.0683], ["N", 0.3333, 0.1667, 0.0683], ["N", 0.5, 0.5, 0.0683], ["N", 0.6667, 0.8333, 0.0683], ["N", 0.5, 0.0, 0.0683], ["N", 0.6667, 0.3333, 0.0683], ["N", 0.8333, 0.6667, 0.0683], ["N", 0.8333, 0.1667, 0.0683], ["Ga", 0.0, 0.5, 0.1095], ["Ga", 0.1667, 0.8333, 0.1095], ["Ga", 0.0, 0.0, 0.1095], ["Ga", 0.1667, 0.3333, 0.1095], ["Ga", 0.3333, 0.6667, 0.1095], ["Ga", 0.3333, 0.1667, 0.1095], ["Ga", 0.5, 0.5, 0.1095], ["Ga", 0.6667, 0.8333, 0.1095], ["Ga", 0.5, 0.0, 0.1095], ["Ga", 0.6667, 0.3333, 0.1095], ["Ga", 0.8333, 0.6667, 0.1095], ["Ga", 0.8333, 0.1667, 0.1095], ["N", 0.1667, 0.6667, 0.123], ["N", 0.3333, 1.0, 0.123], ["N", 0.1667, 0.1667, 0.123], ["N", 0.3333, 0.5, 0.123], ["N", 0.5, 0.8333, 0.123], ["N", 0.5, 0.3333, 0.123], ["N", 0.6667, 0.6667, 0.123], ["N", 0.8333, 1.0, 0.123], ["N", 0.6667, 0.1667, 0.123], ["N", 0.8333, 0.5, 0.123], ["N", 0.0, 0.8333, 0.123], ["N", 1.0, 0.3333, 0.123], ["Ga", 0.1667, 0.6667, 0.1643], ["Ga", 0.3333, 1.0, 0.1643], ["Ga", 0.1667, 0.1667, 0.1643], ["Ga", 0.3333, 0.5, 0.1643], ["Ga", 0.5, 0.8333, 0.1643], ["Ga", 0.5, 0.3333, 0.1643], ["Ga", 0.6667, 0.6667, 0.1643], ["Ga", 0.8333, 1.0, 0.1643], ["Ga", 0.6667, 0.1667, 0.1643], ["Ga", 0.8333, 0.5, 0.1643], ["Ga", 0.0, 0.8333, 0.1643], ["Ga", 1.0, 0.3333, 0.1643], ["N", 0.0, 0.5, 0.1778], ["N", 0.1667, 0.8333, 0.1778], ["N", 0.0, 0.0, 0.1778], ["N", 0.1667, 0.3333, 0.1778], ["N", 0.3333, 0.6667, 0.1778], ["N", 0.3333, 0.1667, 0.1778], ["N", 0.5, 0.5, 0.1778], ["N", 0.6667, 0.8333, 0.1778], ["N", 0.5, 0.0, 0.1778], ["N", 0.6667, 0.3333, 0.1778], ["N", 0.8333, 0.6667, 0.1778], ["N", 0.8333, 0.1667, 0.1778], ["Ga", 0.0, 0.5, 0.2191], ["Ga", 0.1667, 0.8333, 0.2191], ["Ga", 0.0, 0.0, 0.2191], ["Ga", 0.1667, 0.3333, 0.2191], ["Ga", 0.3333, 0.6667, 0.2191], ["Ga", 0.3333, 0.1667, 0.2191], ["Ga", 0.5, 0.5, 0.2191], ["Ga", 0.6667, 0.8333, 0.2191], ["Ga", 0.5, 0.0, 0.2191], ["Ga", 0.6667, 0.3333, 0.2191], ["Ga", 0.8333, 0.6667, 0.2191], ["Ga", 0.8333, 0.1667, 0.2191], ["N", 0.1667, 0.6667, 0.2326], ["N", 0.3333, 1.0, 0.2326], ["N", 0.1667, 0.1667, 0.2326], ["N", 0.3333, 0.5, 0.2326], ["N", 0.5, 0.8333, 0.2326], ["N", 0.5, 0.3333, 0.2326], ["N", 0.6667, 0.6667, 0.2326], ["N", 0.8333, 1.0, 0.2326], ["N", 0.6667, 0.1667, 0.2326], ["N", 0.8333, 0.5, 0.2326], ["N", 0.0, 0.8333, 0.2326], ["N", 1.0, 0.3333, 0.2326], ["H", 0.3333, 1.0, 0.2541], ["H", 0.1667, 0.1667, 0.2541], ["H", 0.3333, 0.5, 0.2541], ["H", 0.5, 0.8333, 0.2541], ["H", 0.6667, 0.6667, 0.2541], ["H", 0.6667, 0.1667, 0.2541], ["H", 0.8333, 0.5, 0.2541], ["H", 0.0, 0.8333, 0.2541], ["H", 1.0, 0.3333, 0.2541], ["Si", 0.1709, 0.6626, 0.9528], ["Si", 0.0307, 0.7455, 0.8372], ["O", 0.8428, 0.5139, 0.676], ["O", 0.1382, 0.0239, 0.6738], ["La", 0.0909, 0.5073, 0.8714], ["O", 0.3378, 0.6489, 0.631], ["O", 0.3341, 0.0525, 0.715], ["O", 0.4809, 0.4807, 0.8], ["La", 0.6577, 0.5347, 0.9372], ["La", 0.9641, 0.1417, 0.6674], ["La", 0.3955, 0.3528, 0.8592], ["O", 0.6113, 0.385, 0.8384], ["Si", 0.7816, 0.2236, 0.7214], ["La", 0.6911, 0.9817, 0.7868], ["La", 0.7135, 0.6333, 0.818], ["O", 0.3337, 0.0519, 0.7709], ["O", 0.1633, 0.1062, 0.7454], ["O", 0.6716, 0.3406, 0.9584], ["Si", 0.6635, 0.9942, 0.6395], ["O", 0.9587, 0.8446, 0.8379], ["O", 0.755, 0.5314, 0.7753], ["O", 0.3034, 0.1427, 0.9609], ["O", 0.8038, 0.7215, 0.897], ["O", 0.4379, 0.8934, 0.8772], ["La", 0.5101, 0.1637, 0.6652], ["O", 0.6726, 0.1451, 0.9095], ["O", 0.0282, 0.5223, 0.9633], ["O", 0.0905, 0.7381, 0.8684], ["O", 0.6993, 0.3449, 0.6305], ["O", 0.0811, 0.3406, 0.9055], ["O", 0.9513, 0.1425, 0.7976], ["O", 0.5547, 0.6661, 0.9143], ["La", 0.2787, 0.7958, 0.7753], ["O", 0.9766, 0.5191, 0.6296], ["O", 0.1246, 0.9879, 0.8968], ["O", 0.6048, 0.7784, 0.7574], ["O", 0.5354, 0.0139, 0.6271], ["O", 0.4807, 0.5031, 0.9625], ["O", 0.1659, 0.6529, 0.9187], ["La", 0.1124, 0.0313, 0.7987], ["O", 0.6866, 0.8264, 0.8194], ["Si", 0.8933, 0.6625, 0.7607], ["La", 0.569, 0.9135, 0.9194], ["La", 0.6521, 0.4605, 0.7098], ["O", 0.5201, 0.5912, 0.707], ["O", 0.3132, 0.5421, 0.8697], ["O", 0.6578, 0.2374, 0.7049], ["Si", 0.3226, 0.135, 0.7433], ["O", 0.6763, 0.857, 0.8778], ["O", 0.854, 0.6768, 0.9593], ["Si", 0.8418, 0.9923, 0.9534], ["Si", 0.9919, 0.2192, 0.8284], ["O", 0.1687, 0.8372, 0.8175], ["O", 0.0223, 0.6305, 0.7642], ["La", 0.5193, 0.2754, 0.7957], ["O", 0.3781, 0.9107, 0.6767], ["O", 0.7996, 0.6189, 0.6285], ["O", 0.9268, 0.5903, 0.8261], ["O", 0.1614, 0.7747, 0.7086], ["La", 0.1897, 0.6898, 0.6571], ["Si", 0.6566, 0.7074, 0.8874], ["La", 0.8989, 0.4104, 0.7923], ["La", 0.3161, 0.5074, 0.9255], ["O", 0.8601, 0.6641, 0.7274], ["O", 0.1629, 0.8016, 0.9614], ["O", 0.16, 0.3366, 0.9609], ["O", 0.7277, 0.0748, 0.737], ["O", 0.0214, 0.0095, 0.6272], ["O", 0.6796, 0.0211, 0.6725], ["O", 0.8467, 0.3525, 0.7446], ["La", 0.4814, 0.1708, 0.9316], ["O", 0.3154, 0.67, 0.9628], ["O", 0.152, 0.8611, 0.6297], ["O", 0.9453, 0.8192, 0.7727], ["O", 0.1725, 0.3234, 0.6351], ["O", 0.2181, 0.5362, 0.6857], ["O", 0.6946, 0.8547, 0.9614], ["La", 0.1521, 0.1697, 0.9307], ["O", 0.8584, 0.1507, 0.8501], ["O", 0.9208, 0.2708, 0.7013], ["O", 0.4125, 0.867, 0.7314], ["O", 0.3738, 0.3385, 0.9099], ["La", 0.9209, 0.9925, 0.8714], ["O", 0.8644, 0.0203, 0.9198], ["La", 0.4348, 0.5486, 0.7568], ["O", 0.9805, 0.9899, 0.964], ["La", 0.0688, 0.5164, 0.7224], ["O", 0.8138, 0.1268, 0.6276], ["O", 0.468, 0.1863, 0.8809], ["O", 0.6939, 0.2163, 0.8053], ["La", 0.6278, 0.856, 0.7114], ["O", 0.8629, 0.4226, 0.891], ["La", 0.4757, 0.7528, 0.8446], ["Si", 0.3258, 0.8997, 0.7088], ["O", 0.1047, 0.1789, 0.8416], ["O", 0.4421, 0.299, 0.7443], ["La", 0.0188, 0.7716, 0.9177], ["O", 0.0465, 0.3856, 0.826], ["O", 0.8657, 0.9489, 0.6973], ["O", 0.3258, 0.1482, 0.8261], ["O", 0.497, 0.362, 0.673], ["La", 0.3751, 0.4884, 0.6644], ["La", 0.8891, 0.3138, 0.9311], ["La", 0.0204, 0.9044, 0.7159], ["O", 0.8344, 0.1286, 0.9648], ["La", 0.3009, 0.9813, 0.8615], ["O", 0.2356, 0.5672, 0.7569], ["La", 0.6922, 0.2489, 0.8626], ["Si", 0.1553, 0.0057, 0.641], ["O", 0.3091, 0.1307, 0.6295], ["Si", 0.8263, 0.4992, 0.6427], ["O", 0.6542, 0.8498, 0.6291], ["O", 0.5868, 0.6001, 0.8618], ["O", 0.4934, 0.9971, 0.9579], ["O", 0.4538, 0.8623, 0.8051]]}, "structure_after_r2scan": {"lattice_angstrom": [[9.567, 5.524, 0.0], [-9.567, 5.524, 0.0], [0.0, 0.0, 47.423]], "sites_fractional": [["Ga", 0.9962, 0.5004, 0.5916], ["Ga", 0.161, 0.8382, 0.5912], ["Ga", 0.9956, 0.0012, 0.589], ["Ga", 0.1649, 0.3299, 0.5972], ["Ga", 0.3371, 0.6672, 0.5932], ["Ga", 0.3266, 0.1636, 0.5916], ["Ga", 0.4988, 0.4996, 0.5848], ["Ga", 0.6639, 0.8352, 0.5912], ["Ga", 0.4991, 0.0001, 0.5891], ["Ga", 0.6715, 0.3346, 0.5917], ["Ga", 0.831, 0.6643, 0.5919], ["Ga", 0.8314, 0.1658, 0.5907], ["N", 0.1671, 0.67, 0.58], ["N", 0.3315, 0.0002, 0.5776], ["N", 0.1661, 0.1702, 0.5776], ["N", 0.3295, 0.4965, 0.5787], ["N", 0.4968, 0.8316, 0.577], ["N", 0.4992, 0.3307, 0.5794], ["N", 0.6656, 0.6685, 0.5782], ["N", 0.8298, 0.9993, 0.5767], ["N", 0.6668, 0.1691, 0.577], ["N", 0.8318, 0.5, 0.5767], ["N", 0.9935, 0.831, 0.5772], ["N", 0.0013, 0.3345, 0.5799], ["Ga", 0.1669, 0.6674, 0.5379], ["Ga", 0.3329, 0.9997, 0.5367], ["Ga", 0.1668, 0.1685, 0.5371], ["Ga", 0.3299, 0.4989, 0.537], ["Ga", 0.4993, 0.8326, 0.5366], ["Ga", 0.5001, 0.3309, 0.5366], ["Ga", 0.6687, 0.669, 0.5364], ["Ga", 0.8329, 0.0001, 0.5363], ["Ga", 0.6674, 0.1673, 0.5365], ["Ga", 0.8335, 0.5, 0.5365], ["Ga", 0.9991, 0.8328, 0.5366], ["Ga", 0.0009, 0.3335, 0.538], ["N", 0.0, 0.5, 0.5234], ["N", 0.1667, 0.8333, 0.5234], ["N", 0.0, 0.0, 0.5234], ["N", 0.1667, 0.3333, 0.5234], ["N", 0.3333, 0.6667, 0.5234], ["N", 0.3333, 0.1667, 0.5234], ["N", 0.5, 0.5, 0.5234], ["N", 0.6667, 0.8333, 0.5234], ["N", 0.5, 0.0, 0.5234], ["N", 0.6667, 0.3333, 0.5234], ["N", 0.8333, 0.6667, 0.5234], ["N", 0.8333, 0.1667, 0.5234], ["Ga", 0.0, 0.5, 0.4821], ["Ga", 0.1667, 0.8333, 0.4821], ["Ga", 0.0, 0.0, 0.4821], ["Ga", 0.1667, 0.3333, 0.4821], ["Ga", 0.3333, 0.6667, 0.4821], ["Ga", 0.3333, 0.1667, 0.4821], ["Ga", 0.5, 0.5, 0.4821], ["Ga", 0.6667, 0.8333, 0.4821], ["Ga", 0.5, 0.0, 0.4821], ["Ga", 0.6667, 0.3333, 0.4821], ["Ga", 0.8333, 0.6667, 0.4821], ["Ga", 0.8333, 0.1667, 0.4821], ["N", 0.1667, 0.6667, 0.4686], ["N", 0.3333, 1.0, 0.4686], ["N", 0.1667, 0.1667, 0.4686], ["N", 0.3333, 0.5, 0.4686], ["N", 0.5, 0.8333, 0.4686], ["N", 0.5, 0.3333, 0.4686], ["N", 0.6667, 0.6667, 0.4686], ["N", 0.8333, 1.0, 0.4686], ["N", 0.6667, 0.1667, 0.4686], ["N", 0.8333, 0.5, 0.4686], ["N", 0.0, 0.8333, 0.4686], ["N", 1.0, 0.3333, 0.4686], ["Ga", 0.1667, 0.6667, 0.4273], ["Ga", 0.3333, 1.0, 0.4273], ["Ga", 0.1667, 0.1667, 0.4273], ["Ga", 0.3333, 0.5, 0.4273], ["Ga", 0.5, 0.8333, 0.4273], ["Ga", 0.5, 0.3333, 0.4273], ["Ga", 0.6667, 0.6667, 0.4273], ["Ga", 0.8333, 1.0, 0.4273], ["Ga", 0.6667, 0.1667, 0.4273], ["Ga", 0.8333, 0.5, 0.4273], ["Ga", 0.0, 0.8333, 0.4273], ["Ga", 1.0, 0.3333, 0.4273], ["N", 0.0, 0.5, 0.4138], ["N", 0.1667, 0.8333, 0.4138], ["N", 0.0, 0.0, 0.4138], ["N", 0.1667, 0.3333, 0.4138], ["N", 0.3333, 0.6667, 0.4138], ["N", 0.3333, 0.1667, 0.4138], ["N", 0.5, 0.5, 0.4138], ["N", 0.6667, 0.8333, 0.4138], ["N", 0.5, 0.0, 0.4138], ["N", 0.6667, 0.3333, 0.4138], ["N", 0.8333, 0.6667, 0.4138], ["N", 0.8333, 0.1667, 0.4138], ["Ga", 0.0, 0.5, 0.3726], ["Ga", 0.1667, 0.8333, 0.3726], ["Ga", 0.0, 0.0, 0.3726], ["Ga", 0.1667, 0.3333, 0.3726], ["Ga", 0.3333, 0.6667, 0.3726], ["Ga", 0.3333, 0.1667, 0.3726], ["Ga", 0.5, 0.5, 0.3726], ["Ga", 0.6667, 0.8333, 0.3726], ["Ga", 0.5, 0.0, 0.3726], ["Ga", 0.6667, 0.3333, 0.3726], ["Ga", 0.8333, 0.6667, 0.3726], ["Ga", 0.8333, 0.1667, 0.3726], ["N", 0.1667, 0.6667, 0.3591], ["N", 0.3333, 1.0, 0.3591], ["N", 0.1667, 0.1667, 0.3591], ["N", 0.3333, 0.5, 0.3591], ["N", 0.5, 0.8333, 0.3591], ["N", 0.5, 0.3333, 0.3591], ["N", 0.6667, 0.6667, 0.3591], ["N", 0.8333, 1.0, 0.3591], ["N", 0.6667, 0.1667, 0.3591], ["N", 0.8333, 0.5, 0.3591], ["N", 0.0, 0.8333, 0.3591], ["N", 1.0, 0.3333, 0.3591], ["H", 0.3333, 1.0, 0.3376], ["H", 0.1667, 0.1667, 0.3376], ["H", 0.3333, 0.5, 0.3376], ["H", 0.5, 0.8333, 0.3376], ["H", 0.6667, 0.6667, 0.3376], ["H", 0.6667, 0.1667, 0.3376], ["H", 0.8333, 0.5, 0.3376], ["H", 0.0, 0.8333, 0.3376], ["H", 1.0, 0.3333, 0.3376], ["Ga", 0.0014, 0.5007, 0.0026], ["Ga", 0.1698, 0.8341, 0.0003], ["Ga", 0.0041, 0.0007, 0.0036], ["Ga", 0.1679, 0.3356, 0.9992], ["Ga", 0.3362, 0.6664, 0.0022], ["Ga", 0.3324, 0.1652, 0.9991], ["Ga", 0.4976, 0.4995, 0.0004], ["Ga", 0.6692, 0.8318, 0.0009], ["Ga", 0.5006, 0.9993, 0.9964], ["Ga", 0.6672, 0.3334, 0.998], ["Ga", 0.8405, 0.67, 0.9982], ["Ga", 0.8333, 0.1638, 0.0039], ["N", 0.1693, 0.6684, 0.0149], ["N", 0.3361, 0.9995, 0.0128], ["N", 0.1694, 0.1698, 0.014], ["N", 0.3329, 0.4998, 0.0145], ["N", 0.5035, 0.8356, 0.0128], ["N", 0.5006, 0.3322, 0.0128], ["N", 0.6709, 0.6663, 0.0131], ["N", 0.8344, 0.997, 0.0158], ["N", 0.6649, 0.166, 0.0127], ["N", 0.8329, 0.4998, 0.0131], ["N", 0.0043, 0.8331, 0.0138], ["N", 0.0006, 0.3332, 0.0143], ["Ga", 0.1672, 0.6674, 0.0554], ["Ga", 0.3342, 0.0001, 0.054], ["Ga", 0.1681, 0.1681, 0.0548], ["Ga", 0.3332, 0.4996, 0.055], ["Ga", 0.5009, 0.8348, 0.0543], ["Ga", 0.5001, 0.3329, 0.054], ["Ga", 0.6676, 0.6665, 0.0542], ["Ga", 0.8331, 0.9991, 0.056], ["Ga", 0.6649, 0.1666, 0.0541], ["Ga", 0.8322, 0.4997, 0.0543], ["Ga", 0.0003, 0.8322, 0.0549], ["Ga", 0.0011, 0.3336, 0.0551], ["N", 0.0, 0.5, 0.0683], ["N", 0.1667, 0.8333, 0.0683], ["N", 0.0, 0.0, 0.0683], ["N", 0.1667, 0.3333, 0.0683], ["N", 0.3333, 0.6667, 0.0683], ["N", 0.3333, 0.1667, 0.0683], ["N", 0.5, 0.5, 0.0683], ["N", 0.6667, 0.8333, 0.0683], ["N", 0.5, 0.0, 0.0683], ["N", 0.6667, 0.3333, 0.0683], ["N", 0.8333, 0.6667, 0.0683], ["N", 0.8333, 0.1667, 0.0683], ["Ga", 0.0, 0.5, 0.1095], ["Ga", 0.1667, 0.8333, 0.1095], ["Ga", 0.0, 0.0, 0.1095], ["Ga", 0.1667, 0.3333, 0.1095], ["Ga", 0.3333, 0.6667, 0.1095], ["Ga", 0.3333, 0.1667, 0.1095], ["Ga", 0.5, 0.5, 0.1095], ["Ga", 0.6667, 0.8333, 0.1095], ["Ga", 0.5, 0.0, 0.1095], ["Ga", 0.6667, 0.3333, 0.1095], ["Ga", 0.8333, 0.6667, 0.1095], ["Ga", 0.8333, 0.1667, 0.1095], ["N", 0.1667, 0.6667, 0.123], ["N", 0.3333, 1.0, 0.123], ["N", 0.1667, 0.1667, 0.123], ["N", 0.3333, 0.5, 0.123], ["N", 0.5, 0.8333, 0.123], ["N", 0.5, 0.3333, 0.123], ["N", 0.6667, 0.6667, 0.123], ["N", 0.8333, 1.0, 0.123], ["N", 0.6667, 0.1667, 0.123], ["N", 0.8333, 0.5, 0.123], ["N", 0.0, 0.8333, 0.123], ["N", 1.0, 0.3333, 0.123], ["Ga", 0.1667, 0.6667, 0.1643], ["Ga", 0.3333, 1.0, 0.1643], ["Ga", 0.1667, 0.1667, 0.1643], ["Ga", 0.3333, 0.5, 0.1643], ["Ga", 0.5, 0.8333, 0.1643], ["Ga", 0.5, 0.3333, 0.1643], ["Ga", 0.6667, 0.6667, 0.1643], ["Ga", 0.8333, 1.0, 0.1643], ["Ga", 0.6667, 0.1667, 0.1643], ["Ga", 0.8333, 0.5, 0.1643], ["Ga", 0.0, 0.8333, 0.1643], ["Ga", 1.0, 0.3333, 0.1643], ["N", 0.0, 0.5, 0.1778], ["N", 0.1667, 0.8333, 0.1778], ["N", 0.0, 0.0, 0.1778], ["N", 0.1667, 0.3333, 0.1778], ["N", 0.3333, 0.6667, 0.1778], ["N", 0.3333, 0.1667, 0.1778], ["N", 0.5, 0.5, 0.1778], ["N", 0.6667, 0.8333, 0.1778], ["N", 0.5, 0.0, 0.1778], ["N", 0.6667, 0.3333, 0.1778], ["N", 0.8333, 0.6667, 0.1778], ["N", 0.8333, 0.1667, 0.1778], ["Ga", 0.0, 0.5, 0.2191], ["Ga", 0.1667, 0.8333, 0.2191], ["Ga", 0.0, 0.0, 0.2191], ["Ga", 0.1667, 0.3333, 0.2191], ["Ga", 0.3333, 0.6667, 0.2191], ["Ga", 0.3333, 0.1667, 0.2191], ["Ga", 0.5, 0.5, 0.2191], ["Ga", 0.6667, 0.8333, 0.2191], ["Ga", 0.5, 0.0, 0.2191], ["Ga", 0.6667, 0.3333, 0.2191], ["Ga", 0.8333, 0.6667, 0.2191], ["Ga", 0.8333, 0.1667, 0.2191], ["N", 0.1667, 0.6667, 0.2326], ["N", 0.3333, 1.0, 0.2326], ["N", 0.1667, 0.1667, 0.2326], ["N", 0.3333, 0.5, 0.2326], ["N", 0.5, 0.8333, 0.2326], ["N", 0.5, 0.3333, 0.2326], ["N", 0.6667, 0.6667, 0.2326], ["N", 0.8333, 1.0, 0.2326], ["N", 0.6667, 0.1667, 0.2326], ["N", 0.8333, 0.5, 0.2326], ["N", 0.0, 0.8333, 0.2326], ["N", 1.0, 0.3333, 0.2326], ["H", 0.3333, 1.0, 0.2541], ["H", 0.1667, 0.1667, 0.2541], ["H", 0.3333, 0.5, 0.2541], ["H", 0.5, 0.8333, 0.2541], ["H", 0.6667, 0.6667, 0.2541], ["H", 0.6667, 0.1667, 0.2541], ["H", 0.8333, 0.5, 0.2541], ["H", 0.0, 0.8333, 0.2541], ["H", 1.0, 0.3333, 0.2541], ["Si", 0.1711, 0.6596, 0.9525], ["Si", 0.0366, 0.755, 0.8363], ["O", 0.838, 0.511, 0.6767], ["O", 0.1224, 0.0312, 0.6738], ["La", 0.1012, 0.5152, 0.8713], ["O", 0.342, 0.6525, 0.6312], ["O", 0.3179, 0.0587, 0.7135], ["O", 0.4823, 0.4931, 0.7991], ["La", 0.6635, 0.5346, 0.9365], ["La", 0.9481, 0.1392, 0.6695], ["La", 0.3994, 0.3517, 0.8583], ["O", 0.6159, 0.3971, 0.8371], ["Si", 0.7702, 0.2318, 0.7225], ["La", 0.6922, 0.0108, 0.7921], ["La", 0.7185, 0.6445, 0.8175], ["O", 0.3477, 0.0581, 0.769], ["O", 0.1639, 0.1118, 0.748], ["O", 0.6683, 0.3386, 0.9585], ["Si", 0.6543, 0.9927, 0.6402], ["O", 0.9573, 0.8469, 0.8387], ["O", 0.7587, 0.5396, 0.7754], ["O", 0.3121, 0.1459, 0.9609], ["O", 0.8117, 0.7251, 0.8975], ["O", 0.4387, 0.8793, 0.8803], ["La", 0.5073, 0.1739, 0.665], ["O", 0.6812, 0.158, 0.9085], ["O", 0.0296, 0.5202, 0.9638], ["O", 0.1135, 0.755, 0.8659], ["O", 0.6959, 0.3492, 0.6307], ["O", 0.0881, 0.3406, 0.9046], ["O", 0.9505, 0.1552, 0.7962], ["O", 0.5644, 0.6748, 0.9144], ["La", 0.3057, 0.8106, 0.7749], ["O", 0.9735, 0.5195, 0.6299], ["O", 0.119, 0.9923, 0.8982], ["O", 0.5197, 0.7828, 0.763], ["O", 0.5281, 0.0135, 0.6273], ["O", 0.4908, 0.514, 0.9626], ["O", 0.1672, 0.6465, 0.9186], ["La", 0.113, 0.0374, 0.7987], ["O", 0.6827, 0.8352, 0.8182], ["Si", 0.8906, 0.6763, 0.7607], ["La", 0.5828, 0.9223, 0.919], ["La", 0.6476, 0.4687, 0.7116], ["O", 0.5155, 0.6025, 0.7107], ["O", 0.3193, 0.5417, 0.8704], ["O", 0.6433, 0.2384, 0.7056], ["Si", 0.3222, 0.1402, 0.7433], ["O", 0.6879, 0.8631, 0.8773], ["O", 0.8554, 0.6757, 0.9596], ["Si", 0.8485, 0.0008, 0.9536], ["Si", 0.9915, 0.2256, 0.8275], ["O", 0.1631, 0.8457, 0.8138], ["O", 0.03, 0.6608, 0.7629], ["La", 0.5315, 0.2907, 0.7938], ["O", 0.3636, 0.9248, 0.6736], ["O", 0.8022, 0.6244, 0.6293], ["O", 0.9319, 0.596, 0.8267], ["O", 0.1412, 0.7817, 0.7033], ["La", 0.1888, 0.6962, 0.6554], ["Si", 0.6666, 0.7137, 0.8875], ["La", 0.9239, 0.4348, 0.7907], ["La", 0.3262, 0.5131, 0.9246], ["O", 0.8536, 0.675, 0.7273], ["O", 0.1639, 0.7992, 0.961], ["O", 0.167, 0.3415, 0.9611], ["O", 0.7128, 0.0867, 0.7402], ["O", 0.0125, 0.0141, 0.627], ["O", 0.6646, 0.013, 0.6734], ["O", 0.8355, 0.3689, 0.7436], ["La", 0.4834, 0.1695, 0.9289], ["O", 0.3152, 0.6676, 0.963], ["O", 0.1415, 0.8654, 0.63], ["O", 0.9237, 0.8261, 0.7735], ["O", 0.1743, 0.3309, 0.6353], ["O", 0.2124, 0.5472, 0.6863], ["O", 0.7019, 0.8632, 0.9619], ["La", 0.161, 0.1743, 0.9309], ["O", 0.8564, 0.155, 0.8488], ["O", 0.9072, 0.2714, 0.7024], ["O", 0.3868, 0.8654, 0.7273], ["O", 0.3876, 0.3424, 0.9104], ["La", 0.932, 0.004, 0.8719], ["O", 0.8685, 0.0321, 0.9203], ["La", 0.4031, 0.5385, 0.7583], ["O", 0.9863, 0.9977, 0.9644], ["La", 0.0549, 0.5321, 0.721], ["O", 0.8047, 0.1287, 0.6288], ["O", 0.4755, 0.1857, 0.8776], ["O", 0.7133, 0.2407, 0.8054], ["La", 0.6094, 0.8637, 0.7161], ["O", 0.8767, 0.4435, 0.8921], ["La", 0.4811, 0.7512, 0.8459], ["Si", 0.3047, 0.9064, 0.7052], ["O", 0.1033, 0.1825, 0.8402], ["O", 0.4387, 0.3057, 0.7437], ["La", 0.0293, 0.7745, 0.9149], ["O", 0.0502, 0.3932, 0.8266], ["O", 0.8546, 0.9606, 0.7017], ["O", 0.3335, 0.1615, 0.8233], ["O", 0.4932, 0.3735, 0.674], ["La", 0.3687, 0.4928, 0.6662], ["La", 0.8971, 0.3166, 0.93], ["La", 0.0141, 0.915, 0.7171], ["O", 0.8414, 0.1367, 0.9655], ["La", 0.3392, 0.981, 0.8527], ["O", 0.2001, 0.5535, 0.7597], ["La", 0.7113, 0.2771, 0.8612], ["Si", 0.1454, 0.0107, 0.6414], ["O", 0.3016, 0.1337, 0.6302], ["Si", 0.8244, 0.5016, 0.6433], ["O", 0.6524, 0.8529, 0.6291], ["O", 0.5944, 0.6049, 0.8621], ["O", 0.4989, 0.0003, 0.9576], ["O", 0.4521, 0.9078, 0.8154]]}, "definitions": "The barrier for holes is the channel's valence edge less the insulator's, and that for electrons is the insulator's conduction edge less the channel's. By our own rule, the glass's valence edge passes over one filled level for every 20 anions, which in oxides usually puts it 0.2 to 0.7 eV under the highest, and with nitrogen can put it further. Its conduction edge passes over up to as many empty levels that are spread over fewer than ten atoms.", "run_times": ["r²SCAN and HSE06 on the channel's crystal (4 atoms): 11 s on 16 vCPUs (Intel Xeon).", "melt, quench and vibrations of the glass with PET-MAD, 6 runs (98 atoms): 1,743 to 2,119 s each on 4 vCPUs (AMD EPYC).", "r²SCAN relaxation of the glass in the DFT code, 6 runs (98 atoms): 202 to 848 s each on 16 vCPUs (AMD EPYC, Intel Xeon).", "levels of the glass in the DFT code, once with HSE06 and twice with dielectric-dependent PBE0, 6 runs (98 atoms): 207 to 514 s each on 16 vCPUs (AMD EPYC).", "melt and quench of the insulator on the channel with PET-MAD, 10 runs (283 atoms): 1,240 to 1,668 s each on 16 vCPUs (AMD EPYC).", "r²SCAN relaxation of the stack in the DFT code, 10 runs (373 atoms): 466 to 1,004 s each on 16 vCPUs (AMD EPYC, Intel Xeon)."]}